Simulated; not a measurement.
{"formula": "BaSiF6", "space_group": "R-3m", "property": "surface energy and band edges", "of": {"face": "(1 1 -2 0)", "termination": "2 F, with BaSiF2 at 1.19 Å beneath it as cut"}, "method": {"name": "r²SCAN on a slab, with HSE06 for the band edges that are marked so", "program": "dft", "known_error": "In our tests on ten faces, ionisation energies were on average 0.4 eV off in HSE06 and 0.8 in r²SCAN, and up to 1.1 and 1.7 too low (MgO), and seven faces' affinities 0.3 and 0.4 eV off on average, and up to 0.9 and 1.2; the surface energy is untested."}, "notes": ["The band edges are the crystal's own, and leave out the face's states in the gap.", "The cut breaks 13.8 Ba–F (2.79 Å) bonds per nm², for the two new faces together.", "The slab is bare and stoichiometric. A learned potential (PET-OMat) chose its cut and starting positions, from which r²SCAN relaxed it, with its middle held. A reconstruction may have been missed.", "The remaining notes are on the crystal's structure and ground state.", "The gap of a halide in r²SCAN is typically 25 to 35% too narrow, by our tests."], "caution": "Some of these results are doubtful; see the notes after them.", "structure": {"cell": {"a": 7.199, "c": 6.981}, "sites": [["Ba", "3a", 0, 0, 0], ["Si", "3b", 0, 0, 0.5], ["F", "18h", 0.1099, 0.8901, 0.643]], "relaxed_in": "r²SCAN", "starting_structure": "a measured one from the Crystallography Open Database", "slab": {"atoms": 40, "thickness_A": 18.0, "surface_cell": {"a": 4.76, "b": 6.24, "gamma": 102.5}}}, "values": {"surface_energy_J_per_m2": 0.33, "ionisation_energy_eV": 9.3, "electron_affinity_eV": 0.51, "ionisation_energy_hse06_eV": 10.45, "electron_affinity_hse06_eV": 0.29, "gap_at_face_eV": 8.25, "filled_surface_states_above_valence_top_eV": 0.14, "empty_surface_states_below_conduction_bottom_eV": 0.4, "tensile_surface_stress_averaged_over_directions_N_per_m": 0.7, "outer_atoms_move_out_from_slab_middle_A": {"F": 0.01}}, "ground_state": {"method": "r²SCAN", "program": "dft", "energy_above_hull_meV_per_atom": 0, "magnetic_order": "none"}, "notes_on_the_results": {"notes": ["The lowest of the face's empty states lies only 0.91 eV under the vacuum level, and so may reach well outside the face.", "The gap is wider than any in our tests, so the band edges may be off by more than in those."]}, "run_times": {"this_property": ["The learned potential PET-OMat, first guess at the structure, which DFT may not use (8 atoms): 9 s on 4 vCPUs (AMD EPYC).", "The learned potential PET-OMat, screening and relaxations of candidate slabs, 3 runs (at most 128 atoms): from 55 s (1 face) to 7.8 min (12 faces) on 16 vCPUs, summing to 9.8 min.", "r²SCAN relaxation in a fixed cell, 6 runs (cell with vacuum): from 11 s (24 atoms, 12 k-points, 5 steps) to 26 s (64 atoms, 9 k-points, 5 steps) on 16 vCPUs (AMD EPYC), summing to 1.9 min.", "r²SCAN single point, 8 runs: from 9 s (8 atoms, 140 k-points) to 39 s (40 atoms, 4 k-points, cell with vacuum) on 4 vCPUs (AMD EPYC), summing to 2.9 min.", "r²SCAN single point, 4 runs (cell with vacuum): from 18 s (40 atoms, 20 k-points) to 20 s (48 atoms, 15 k-points) on 16 vCPUs (AMD EPYC), summing to 76 s.", "r²SCAN single point with band energies, 3 runs (cell with vacuum): from 30 s (48 atoms, 15 k-points, bands at 22 k-points) to 37 s (64 atoms, 9 k-points, bands at 16 k-points) on 16 vCPUs (AMD EPYC), summing to 1.7 min.", "r²SCAN single point with band energies, 2 runs (8 atoms, bands at 1 k-point): 5 s (80 k-points) and 7 s (54 k-points) on 4 vCPUs (AMD EPYC).", "HSE06 single point (8 atoms, 54 k-points): 5 s on 16 vCPUs (AMD EPYC).", "HSE06 single point, 3 runs (cell with vacuum): from 79 s (24 atoms, 6 k-points) to 7.9 min (40 atoms, 4 k-points) on 16 vCPUs (AMD EPYC), summing to 13 min.", "Together these used 7.7 vCPU-hours.", "These runs were for 3 cuts of its faces together."]}}